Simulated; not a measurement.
{"property": "XPS core-level shifts at a defect", "host": "α-quartz SiO₂", "formula": "SiO2", "space_group": "P3_221", "defect": "Al on a site of Si next to an interstitial Cu", "symbol": "Al_Si–Cu_i(0)", "charge": 0, "series": ["Core-level shifts of Al in α-quartz SiO₂", "Core-level shifts of Cu in α-quartz SiO₂", "Core-level shifts of the host's atoms around a guest on a site of Si next to an interstitial Cu in α-quartz SiO₂"], "method": "Every value is calculated by DFT, and not measured, in the plane-wave PAW program VASP 6.6.1. The cell has 144 sites, on a lattice from r²SCAN in our DFT code, with one mean-value k-point, a cutoff of 410 eV, a finer grid for the density than usual and the PAW files Al_GW, Cu, O and Si_GW. The start is the lowest state of this charge in an earlier search of many sites, shapes and spins, in r²SCAN and HSE06. Its relaxation is in the meta-GGA r²SCAN, as a closed shell. That state's bonds, charges and core levels are used to choose at most three atoms, within 5.5 Å of the defect. On that structure, r²SCAN, the screened hybrid HSE06 and the GGA PBEsol give each one's binding energy as the difference of two total energies (ΔSCF), without and with a whole core hole. Its electron leaves the cell, the valence electrons relax, and the atoms and the other core electrons are held. The hole has no spin, and there is no spin–orbit coupling. Such an energy holds a constant of the PAW file, so only its shift is given, from a reference in the same supercell. Our own code aligns each cell with the perfect one by its far atoms' core levels, and takes out the potential of a charged defect's images, as Kumagai and Oba's point charges (Phys. Rev. B 89, 195205) in the crystal's calculated static permittivity. Bader charges are from critic2, with the smooth valence density summed in the whole density's basins, so they can differ from all-electron ones. The warm-ups start from neutral atoms' density, which in a charged cell draws a harmless warning from VASP's mixer (BRMIX).", "definitions": "A positive shift is to a higher binding energy. It's that between two peaks of one sample, with one Fermi level, in the limit of few defects. A defect that moves the Fermi level also moves all the peaks together, which isn't counted. A charged defect's own potential is counted, with no screening by free carriers or by a nearby defect of the other sign. The initial-state part is from the Kohn–Sham core level in the ground state, and the screening part is the rest, which is negative where the electrons screen the hole better than at the reference. The final state is the one that an SCF with a closed shell reached, and there are no satellites, widths or intensities. Few atoms lie beside a dilute defect, so a shift doesn't show that its peak could be seen. A small v is a vacancy.", "lab_check": "This method missed its lab check, whose mark was a mean miss of 25%. On 36 shifts of a host's atom with one or two known bonds changed, r²SCAN's mean miss was 0.63 eV, or 56% of the measured shifts' mean size (59% in HSE06 and 52% in PBEsol). Of the 34 that were measured at 0.3 eV or more, it gave 33 the right sign and 1 almost no shift, but it gave the smaller shift of Si–H in silicon the wrong sign. All are lines of O, C, Si, Ge or As, so no metal's line was checked, and none was measured at a lone defect in a bulk crystal. They are of the same bond at a surface, at an interface or in a film, where its strain, screening and charge differ. Our shift was too large in 13 of the 14 where our defect was charged (mostly O–H), and too small in 15 of the 22 where it was neutral. On 6 shifts between two forms of a guest, mostly in heavily doped or implanted samples, r²SCAN's mean miss was 2.55 eV (89%), with every sign right. Most of that miss is from two shifts in SiO₂ between forms of opposite charge, which it made about 2.5 times too large.", "known_error": "In our tests in r²SCAN, a cell about twice as large moved 35 shifts at 16 charged defects by a mean 0.02 eV (1.5% of their mean size) and at most 0.08, and 12 shifts at 6 neutral ones by a mean 0.04 eV (6%) and at most 0.15, at a deep defect in silicon. A cutoff of 600 eV with harder PAW files for the light elements moved 20 shifts by a mean 0.01 eV (0.7%). Like atoms' core levels in the perfect cells differ by up to 0.04 eV, and mostly by under 0.01, so a shift of under 0.1 eV means little. Searching 61 defects again, with three times the random moves, found a lower state at 7 of their 183 stable charges (4%).", "notes": ["In our tests on a few gas molecules, the frozen core of this PAW file for Al put two Al 2p shifts a mean 0.15 eV (12%) off all-electron ΔSCF's in PySCF."], "lines": [{"line": "Al 2p", "atom": "Al1", "which": "the defect's own Al", "neighbours_in_r²SCAN": "4 O at 1.70 to 1.78 Å", "Bader_charge_in_r²SCAN_e": 2.51, "against": "the line of Al_Si(-1) in the same crystal", "shift_eV": {"r²SCAN": 1.44, "HSE06": 1.45, "PBEsol": 1.42}, "agreement_between_methods": "The three methods agree on the sign. They span 0.03 eV, or 2% of their mean size.", "parts_in_r²SCAN_eV": {"initial_state": 1.48, "screening": -0.04}, "alignment_and_images_included_in_r²SCAN_eV": 0.81, "reference_sites_in_r²SCAN": [{"neighbours": "4 O at 1.73 Å", "Bader_charge_e": 2.51}]}, {"line": "Cu 2p", "atom": "Cu2", "which": "the defect's own Cu", "neighbours_in_r²SCAN": "4 O at 1.96 to 2.45 Å", "Bader_charge_in_r²SCAN_e": 0.7, "against": "the line of Cu_i(+1) in the same crystal", "shift_eV": {"r²SCAN": -1.45, "HSE06": -1.45, "PBEsol": -1.41}, "agreement_between_methods": "The three methods agree on the sign. They span 0.04 eV, or 3% of their mean size.", "parts_in_r²SCAN_eV": {"initial_state": -1.5, "screening": 0.05}, "alignment_and_images_included_in_r²SCAN_eV": -0.75, "reference_sites_in_r²SCAN": [{"neighbours": "2 O at 1.91 to 1.92 Å", "Bader_charge_e": 0.72}]}, {"line": "O 1s", "atom": "O5", "which": "the O whose bonds the defect changes most, or one of several such, which is on or near a site of its own, 1.8 Å from the nearest part of the defect", "neighbours_in_r²SCAN": "1 Si at 1.61 Å, 1 Al at 1.77 Å and 1 Cu at 2.11 Å", "Bader_charge_in_r²SCAN_e": -1.59, "against": "the line of O in the perfect crystal", "shift_eV": {"r²SCAN": -0.79, "HSE06": -0.79, "PBEsol": -0.72}, "agreement_between_methods": "The three methods agree on the sign. They span 0.07 eV, or 9% of their mean size.", "parts_in_r²SCAN_eV": {"initial_state": -0.36, "screening": -0.43}, "alignment_and_images_included_in_r²SCAN_eV": 0.06, "reference_sites_in_r²SCAN": [{"neighbours": "2 Si at 1.61 to 1.62 Å", "Bader_charge_e": -1.63}]}], "structure_in_r²SCAN": {"shape": "One Al lies 0.30 Å from a 4-fold site of Si, with 4 O at 1.70 to 1.78 Å. One Cu lies between the sites, with 4 O at 1.96 to 2.45 Å. Those two atoms are 2.69 Å apart.", "largest_force_eV_per_Å": 0.04, "triplet_above_the_closed_shell_at_this_structure_and_k_point_eV": 4.14, "nearest_and_most_shifted_atoms": {"columns": "atom, x, y and z (Å from the defect's middle), Bader charge (e), and initial-state shift (eV; Al 2p, Cu 2p, O 1s and Si 2p) from its own site in the perfect crystal, or for one of the defect's own atoms from its reference", "rows": ["Al1 0.807 1.063 0.165 +2.51 +1.48", "Cu2 -0.807 -1.062 -0.164 +0.70 -1.50", "O3 2.351 1.234 0.851 -1.63 -1.21", "O4 0.157 2.474 -0.530 -1.63 -1.20", "O5 -0.348 0.368 1.313 -1.59 -0.36", "O6 0.799 -0.259 -1.029 -1.58 -0.17", "O7 -2.386 -2.179 -0.506 -1.60 +1.25", "O8 -0.433 -3.295 0.772 -1.64 +0.58", "Si9 -1.896 -3.610 0.152 +3.25 +0.56", "Si10 -1.794 0.589 1.976 +3.25 -0.21", "Si11 1.715 -1.424 -1.662 +3.25 -0.16", "Si12 -3.342 -1.461 -1.656 +3.25 +0.47", "O13 0.759 -2.603 -2.243 -1.64 +0.06", "O14 -2.363 -0.821 -2.766 -1.63 +0.28", "Si15 3.214 0.578 2.008 +3.25 -0.59", "Si16 -0.861 2.903 -1.667 +3.25 -0.54"]}, "references": {"Al_Si(-1)": "One Al lies on a 4-fold site of Si, with 4 O at 1.73 Å.", "Cu_i(+1)": "One Cu lies between the sites, with 2 O at 1.91 to 1.92 Å."}, "primitive_cell_Å": ["4.9192 0.0000 0.0000", "-2.4596 4.2602 0.0000", "0.0000 0.0000 5.4160"], "supercell_matrix": [[-2, 1, 0], [-2, -3, 0], [2, 1, 2]], "nearest_image_Å": 13}, "run_times": ["r²SCAN relaxation in VASP, with core levels and a triplet's single point, 3 runs (144 to 145 atoms): 830 to 1,408 s each on 16 vCPUs (AMD EPYC, Intel Xeon).", "r²SCAN relaxation of the perfect cell in VASP, with core levels (144 atoms): 308 s on 16 vCPUs (AMD EPYC).", "r²SCAN single point in VASP, and its Bader charges in critic2, 4 runs (144 to 145 atoms): 270 to 444 s each on 16 vCPUs (AMD EPYC, Intel Xeon).", "r²SCAN single points without a core hole and with each, in VASP, from a semilocal warm-up, 4 runs (144 to 145 atoms): 487 to 885 s each on 16 vCPUs (AMD EPYC).", "HSE06 single point without a core hole, in VASP, from a semilocal warm-up, 4 runs (144 to 145 atoms): 545 to 724 s each on 16 vCPUs (AMD EPYC, Intel Xeon).", "HSE06 single point with a core hole, in VASP, from a semilocal warm-up, 6 runs (144 to 145 atoms): 628 to 992 s each on 16 vCPUs (AMD EPYC).", "PBEsol single points without a core hole and with each, in VASP, from a semilocal warm-up, 4 runs (144 to 145 atoms): 152 to 378 s each on 16 vCPUs (AMD EPYC).", "PBEsol single point without a core hole, in VASP, from a semilocal warm-up (144 atoms): 79 s on 16 vCPUs (Intel Xeon)."]}